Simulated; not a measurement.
{"material": "amorphous SiO₂/largely crystalline HfO₂ with an oxide layer of Ra, at 3.6×10¹⁴ cations/cm²", "family": "thinner and thicker dipole layers between amorphous silica and largely crystalline hafnia", "design": {"dopant": "Ra", "codopant": null, "share": 50, "cations": 4}, "added_cations_1e14_per_cm2": {"Ra": 3.63}, "method": "Learned potentials made this structure. NEP89 quenched the two films, and PET-MAD relaxed them, and then, with every mass set to 25 u, melted the middle of the stack at 5000 K, held it at 3200 K for 4.5 ps, cooled it to 1400 K in 9 ps and then to 100 K, and relaxed it. r²SCAN at 500 eV (PAW, Γ point, dipole correction) then relaxed it for up to 12 steps, towards 0.12 eV/Å. Atoms tagged 0 stayed where the potentials put them, and those tagged 2 moved as one body. The undoped stacks' and crystalline oxides' values were calculated beforehand in the DFT code, with the same PAW files. A threshold shift is the vacuum step of a blank, which is the same stack with a layer of HfO₂, less this stack's. The blank's layer has as many cations as this one. What HSE06 adds to the blank is taken from a blank with eight. No cell was tested for whether bonds still join the silica to the hafnia.", "check_against_measurements": "At this dose the method failed its check. With La, Al and Y, mean shifts from the blank were 0.165 V off, where predicting no shift gives 0.166, though the three came out in the measured order. From the stack with no layer, which wasn't the check's zero, they were 0.05 V off. The measured values were interpolated or scaled from other doses, and the other elements and quantities are unchecked at this one. No measured shift was compared for Ra.", "limits": "There is no silicon channel, gate metal or fixed charge, and the layer was put at the interface by hand. The potentials have no explicit long-range electrostatics. PET-MAD's energies favour large dipoles more than r²SCAN's do, so it probably exaggerates differences between layers. The slab's free faces can set its gap. The melt's height is fixed by an assumed volume for each oxide, which the added thickness mostly repeats.", "note": "This is one small glass. Its step scatters from glass to glass by 0.6 to 1.2 V, depending on the layer, so only the mean of many is a prediction. A state's shares are as the DFT code divides it among the atoms, and another division would give other shares.", "zero_of_the_shifts": "The blank only adds HfO₂ to HfO₂, which should shift nothing, yet its vacuum step lies 0.21 ± 0.05 V from that of the stack with no layer, for an unknown cause. So the zero of these shifts is unsure by about that much, and those from the blank were mostly more negative than the measured ones.", "threshold_shift_of_all_cells_V": {"mean": -0.875, "standard_error": 0.082, "cells": 128, "mean_from_the_stack_with_no_layer": -0.662}, "r2SCAN": {"vacuum_step_hafnia_less_silica_eV": -0.352, "slab_gap_eV": 3.654, "highest_filled_state_shares": {"O": 0.95, "Si": 0.0, "Hf": 0.04, "Ra": 0.0}, "lowest_empty_state_shares": {"O": 0.67, "Si": 0.3, "Hf": 0.01, "Ra": 0.02}, "threshold_shift_V": -0.731, "largest_force_left_eV_per_angstrom": 0.115, "dopants": {"Ra": {"effective_coordination_number": 5.65, "oxygen_bond_angstrom": 2.808, "share_of_its_oxygens_on_Si": 0.39, "share_of_its_oxygens_on_Hf": 0.65}}, "Si_O_Si_bridges": 45, "oxygens_on_one_Si": 5, "O_O_bonds": 0}, "structure_from_the_learned_potentials": {"cell_angstrom": [10.5, 10.5, 29.0], "elements": "O O Si Si Si Si O Si O O O Si O O O O O O O O Si Si Si Si O O O O O O O Si O O O O O O Si O Si O O O Si Si Si Si O O Si Si Si O O O Si O O O O O O Si Si Si O O O O O O Hf O O O Hf O Hf O O Hf Hf O Hf O O O O Hf O Hf Hf O O O O O O O O O O O O O O O O Hf O O Hf Hf O Hf O O O O Hf Hf Hf O Hf Hf Hf Hf O O O O O O Hf O O O O Hf Hf O O Hf Ra O Ra Ra O O Ra O", "tags": "01000011111001110101001001000010001001101101101111101111101100010011000011211122222122212221112211222121211111121222211212121221121122211211212111111111", "positions_angstrom": [[1.488, 1.186, 7.277], [3.251, 0.916, 10.533], [5.208, 3.607, 6.621], [2.001, 6.512, 8.842], [0.108, 1.765, 7.971], [2.524, 10.424, 7.051], [0.199, 5.23, 12.121], [8.058, 1.704, 11.932], [2.988, 5.233, 12.466], [1.168, 0.921, 12.088], [7.264, 3.007, 12.516], [10.142, 4.735, 8.271], [2.964, 9.984, 8.57], [7.791, 8.748, 11.338], [3.27, 9.645, 12.371], [7.918, 0.68, 13.166], [0.076, 7.246, 5.477], [7.54, 9.472, 15.035], [6.92, 10.474, 6.489], [5.761, 9.51, 13.079], [5.449, 0.636, 6.823], [6.545, 5.991, 6.762], [4.357, 5.801, 11.818], [3.738, 6.014, 6.486], [5.057, 3.62, 8.237], [6.658, 3.962, 10.318], [7.717, 6.801, 6.006], [5.443, 2.107, 6.144], [2.614, 6.814, 5.653], [1.752, 9.341, 6.119], [2.202, 7.038, 10.344], [5.653, 4.68, 9.3], [9.348, 0.839, 7.462], [1.266, 7.563, 7.845], [5.099, 9.592, 10.44], [9.539, 5.99, 7.45], [3.376, 6.123, 8.071], [1.277, 9.38, 10.577], [9.621, 5.605, 10.972], [9.103, 8.836, 6.592], [2.215, 10.416, 11.408], [0.3, 1.703, 9.584], [10.342, 3.314, 7.491], [9.549, 2.292, 11.784], [6.958, 4.45, 11.834], [9.23, 7.217, 6.406], [1.55, 4.4, 12.557], [6.75, 10.417, 14.037], [4.531, 5.361, 10.27], [9.334, 4.616, 9.699], [0.531, 2.086, 11.145], [4.172, 0.146, 9.448], [4.705, 9.01, 11.97], [8.192, 5.519, 11.81], [10.088, 7.12, 10.556], [0.977, 7.886, 12.712], [0.996, 7.856, 11.151], [7.96, 9.428, 8.686], [1.538, 3.321, 11.316], [7.605, 0.873, 10.579], [6.523, 4.466, 6.195], [3.907, 4.44, 6.058], [3.986, 0.092, 6.303], [7.592, 9.774, 10.224], [1.427, 7.761, 6.229], [8.323, 10.082, 7.26], [5.679, 5.136, 12.57], [4.589, 7.4, 12.059], [5.176, 6.732, 6.295], [1.083, 5.178, 8.882], [6.45, 5.825, 8.413], [5.37, 0.556, 8.442], [7.783, 1.724, 19.45], [8.93, 5.504, 15.224], [7.516, 4.242, 21.701], [5.878, 5.576, 19.878], [5.704, 1.158, 16.818], [0.567, 9.403, 18.693], [7.516, 8.023, 23.079], [0.521, 6.776, 21.498], [4.016, 4.248, 21.71], [5.767, 5.358, 21.984], [4.014, 8.026, 23.085], [9.594, 8.033, 16.452], [5.766, 0.114, 21.992], [0.516, 4.247, 21.71], [9.266, 1.477, 23.472], [9.205, 7.884, 19.253], [2.265, 1.482, 23.48], [4.016, 2.778, 23.104], [5.766, 1.479, 23.47], [0.748, 7.553, 19.473], [9.378, 6.096, 16.976], [10.376, 4.153, 17.193], [2.266, 9.174, 23.516], [2.266, 3.926, 23.523], [6.082, 2.824, 19.276], [10.21, 0.818, 17.318], [9.262, 3.922, 23.522], [0.519, 9.501, 21.7], [4.008, 1.529, 21.517], [3.958, 1.769, 17.607], [2.264, 6.732, 23.463], [2.572, 0.356, 19.78], [7.514, 1.524, 21.515], [9.513, 2.685, 19.328], [1.753, 2.718, 19.113], [7.265, 8.575, 17.885], [2.064, 5.534, 19.93], [5.91, 4.436, 18.031], [5.813, 0.956, 14.845], [4.004, 6.777, 21.499], [9.102, 9.464, 17.781], [0.518, 8.024, 23.084], [5.768, 9.17, 23.511], [2.266, 0.12, 21.997], [7.516, 9.497, 21.693], [5.327, 7.972, 19.485], [7.52, 0.834, 17.649], [4.014, 9.501, 21.7], [4.174, 9.568, 19.065], [0.516, 2.777, 23.104], [3.818, 2.284, 19.494], [9.267, 6.727, 23.452], [0.517, 0.962, 19.11], [9.266, 5.358, 21.984], [2.266, 5.364, 21.988], [7.27, 7.208, 19.358], [5.529, 0.35, 19.85], [5.769, 3.924, 23.522], [9.407, 5.402, 19.911], [4.727, 9.806, 17.183], [5.764, 6.73, 23.45], [0.518, 1.529, 21.517], [7.516, 2.775, 23.1], [3.967, 4.18, 18.831], [9.136, 0.174, 19.839], [9.265, 9.167, 23.51], [4.616, 5.993, 17.392], [0.361, 4.318, 19.149], [9.268, 0.114, 21.993], [2.775, 8.0, 19.154], [7.514, 6.77, 21.496], [3.939, 6.316, 19.338], [9.088, 2.753, 15.448], [0.711, 6.276, 17.978], [5.683, 7.787, 15.83], [2.582, 4.004, 16.26], [7.508, 5.794, 17.828], [1.355, 3.804, 14.011], [9.186, 7.693, 13.711], [6.204, 3.178, 16.533]]}, "structure_after_r2SCAN": {"cell_angstrom": [10.5, 10.5, 29.0], "elements": "O O Si Si Si Si O Si O O O Si O O O O O O O O Si Si Si Si O O O O O O O Si O O O O O O Si O Si O O O Si Si Si Si O O Si Si Si O O O Si O O O O O O Si Si Si O O O O O O Hf O O O Hf O Hf O O Hf Hf O Hf O O O O Hf O Hf Hf O O O O O O O O O O O O O O O O Hf O O Hf Hf O Hf O O O O Hf Hf Hf O Hf Hf Hf Hf O O O O O O Hf O O O O Hf Hf O O Hf Ra O Ra Ra O O Ra O", "tags": "01000011111001110101001001000010001001101101101111101111101100010011000011211122222122212221112211222121211111121222211212121221121122211211212111111111", "positions_angstrom": [[1.488, 1.186, 7.277], [3.231, 0.921, 10.509], [5.208, 3.607, 6.621], [2.001, 6.512, 8.842], [0.108, 1.765, 7.971], [2.524, 10.424, 7.051], [0.183, 5.236, 12.111], [8.008, 1.638, 11.995], [2.949, 5.239, 12.384], [1.149, 0.896, 12.065], [7.221, 2.968, 12.522], [10.142, 4.735, 8.271], [2.964, 9.984, 8.57], [7.773, 8.678, 11.323], [3.212, 9.592, 12.283], [7.827, 0.634, 13.243], [0.076, 7.246, 5.477], [7.41, 9.281, 15.022], [6.92, 10.474, 6.489], [5.692, 9.484, 13.023], [5.449, 0.636, 6.823], [6.545, 5.991, 6.762], [4.334, 5.773, 11.783], [3.738, 6.014, 6.486], [5.057, 3.62, 8.237], [6.655, 3.947, 10.305], [7.717, 6.801, 6.006], [5.443, 2.107, 6.144], [2.614, 6.814, 5.653], [1.752, 9.341, 6.119], [2.181, 7.067, 10.327], [5.653, 4.68, 9.3], [9.348, 0.839, 7.462], [1.266, 7.563, 7.845], [5.063, 9.57, 10.405], [9.539, 5.99, 7.45], [3.376, 6.123, 8.071], [1.2, 9.386, 10.521], [9.594, 5.604, 10.98], [9.103, 8.836, 6.592], [2.171, 10.398, 11.348], [0.267, 1.69, 9.579], [10.342, 3.314, 7.491], [9.499, 2.209, 11.801], [6.94, 4.413, 11.835], [9.23, 7.217, 6.406], [1.533, 4.394, 12.54], [6.656, 10.289, 14.071], [4.513, 5.344, 10.233], [9.329, 4.619, 9.69], [0.479, 2.064, 11.154], [4.172, 0.146, 9.448], [4.659, 8.971, 11.92], [8.166, 5.485, 11.809], [10.057, 7.112, 10.538], [0.964, 7.909, 12.688], [0.95, 7.862, 11.133], [7.96, 9.428, 8.686], [1.471, 3.309, 11.297], [7.562, 0.823, 10.625], [6.523, 4.466, 6.195], [3.907, 4.44, 6.058], [3.986, 0.092, 6.303], [7.602, 9.736, 10.239], [1.427, 7.761, 6.229], [8.323, 10.082, 7.26], [5.638, 5.084, 12.535], [4.576, 7.366, 11.979], [5.176, 6.732, 6.295], [1.083, 5.178, 8.882], [6.45, 5.825, 8.413], [5.37, 0.556, 8.442], [7.391, 1.519, 19.509], [8.54, 5.373, 15.243], [7.12, 4.055, 21.756], [5.49, 5.391, 19.934], [5.341, 0.968, 16.865], [0.208, 9.207, 18.762], [7.121, 7.836, 23.135], [0.126, 6.59, 21.554], [3.621, 4.061, 21.766], [5.372, 5.172, 22.039], [3.619, 7.839, 23.141], [9.292, 7.829, 16.53], [5.371, -0.072, 22.048], [0.121, 4.06, 21.765], [8.871, 1.29, 23.528], [8.845, 7.683, 19.33], [1.87, 1.295, 23.535], [3.621, 2.591, 23.159], [5.371, 1.292, 23.525], [0.38, 7.336, 19.515], [8.984, 5.881, 17.01], [9.865, 3.964, 17.284], [1.871, 8.988, 23.572], [1.871, 3.74, 23.578], [5.706, 2.632, 19.306], [9.829, 0.616, 17.383], [8.867, 3.736, 23.577], [0.124, 9.314, 21.755], [3.613, 1.342, 21.572], [3.574, 1.547, 17.663], [1.869, 6.545, 23.519], [2.19, 0.172, 19.833], [7.119, 1.338, 21.57], [9.11, 2.479, 19.417], [1.349, 2.533, 19.142], [6.931, 8.421, 17.976], [1.666, 5.362, 19.992], [5.501, 4.273, 18.082], [5.72, 0.803, 14.907], [3.609, 6.59, 21.555], [8.781, 9.252, 17.822], [0.123, 7.838, 23.14], [5.373, 8.983, 23.567], [1.871, -0.067, 22.053], [7.121, 9.31, 21.749], [4.95, 7.785, 19.511], [7.142, 0.691, 17.681], [3.619, 9.315, 21.755], [3.808, 9.372, 19.068], [0.121, 2.59, 23.16], [3.431, 2.085, 19.533], [8.872, 6.54, 23.507], [0.138, 0.76, 19.167], [8.871, 5.171, 22.039], [1.87, 5.178, 22.044], [6.909, 7.022, 19.418], [5.129, 0.163, 19.901], [5.374, 3.737, 23.578], [8.989, 5.202, 19.97], [4.429, 9.618, 17.209], [5.369, 6.543, 23.506], [0.123, 1.342, 21.573], [7.121, 2.588, 23.156], [3.577, 3.986, 18.885], [8.75, -0.026, 19.904], [8.87, 8.981, 23.565], [4.222, 5.82, 17.436], [-0.059, 4.112, 19.205], [8.872, -0.073, 22.048], [2.401, 7.818, 19.18], [7.119, 6.584, 21.551], [3.547, 6.13, 19.372], [8.516, 2.524, 15.594], [0.337, 6.054, 18.025], [5.538, 7.561, 15.929], [2.172, 3.8, 16.41], [7.088, 5.652, 17.843], [1.4, 3.805, 13.988], [9.15, 7.602, 13.772], [5.77, 3.021, 16.58]]}, "run_times": ["melt and quench of 2 cells with the learned potential PET-MAD, 64 runs (152 atoms): 1,861 to 4,522 s each on 4 vCPUs (AMD EPYC, Intel Xeon).", "r²SCAN relaxation, 128 runs (152 atoms): 225 to 1,373 s each on 16 vCPUs (AMD EPYC, Intel Xeon).", "HSE06 single point, 4 runs (152 atoms): 377 to 443 s each on 16 vCPUs (AMD EPYC)."]}